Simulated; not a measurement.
{"formula": "YPt2In3", "space_group": "P6/mmm", "property": "electric field gradients and quadrupole couplings", "method": {"name": "r²SCAN", "program": "dft", "known_error": "These runs use's own PAW data, which differ from the ground state's."}, "notes": ["The gradients are for atoms at rest. Vzz is the tensor's principal value of largest size. A coupling is the size of eQVzz/h, for the isotope's tabulated quadrupole moment Q (Stone, IAEA, INDC(NDS)-0833, 2021).", "Spin–orbit coupling is left out, which can move the gradients at and beside Pt and In. In our tests it moved some heavy elements' by next to nothing, and Bi's in Bi₂Se₃ by over half.", "We haven't compared a gradient at Pt with measurement, so the known error doesn't cover it."], "caution": "Some of these results are doubtful; see the notes after them.", "values": {"sites": {"Y": {"Vzz_1e21_V_per_m2": 5.76, "asymmetry": 0.0}, "Pt": {"Vzz_1e21_V_per_m2": -2.99, "asymmetry": 0.0, "Vzz_axis": "along c"}, "In": {"Vzz_1e21_V_per_m2": -12.4, "asymmetry": 0.53, "isotope": "115In", "quadrupole_coupling_size_MHz": 231, "highest_NQR_line_MHz": 37.7}}}, "structure": {"cell": {"a": 5.756, "c": 4.442}, "sites": [["Y", "1a", 0, 0, 0], ["Pt", "2c", "1/3", "2/3", 0], ["In", "3g", 0.5, 0, 0.5]], "relaxed_in": "r²SCAN", "starting_structure": "a guess, made by putting other elements into a structure that a learned potential had relaxed, and scaling its cell"}, "ground_state": {"method": "r²SCAN", "program": "dft", "energy_above_hull_meV_per_atom": 231, "magnetic_order": "none"}, "notes_on_the_results": {"notes": ["At Pt, a coarser mesh of k-points changes the gradient by 19%.", "By Löwdin's projections in the DFT code, Pt's d orbitals hold 9.14 electrons, and dxy + dx²−y² − (dxz + dyz)/2 − dz² is +0.09, with z along the axis of Vzz. These counts move charge from anions to cations, so they compare only between sites with like neighbours, and to about 0.03 electron. A positive imbalance makes Vzz more positive, but uneven p orbitals, which aren't counted, often outweigh it.", "The gradient at Pt is what is left of large parts that cancel.", "At Y and In, a coarser mesh of k-points may change the gradient by up to a quarter, or by 0.04 × 10²¹ V/m² where it is small."]}, "run_times": {"this_property": ["r²SCAN single point with electric field gradients (6 atoms, 3,724 k-points): 57 s on 4 vCPUs (Intel Xeon).", "r²SCAN single point with electric field gradients on a coarser k-mesh as a check (6 atoms, 1,694 k-points): 47 s on 4 vCPUs (Intel Xeon).", "r²SCAN single point (6 atoms, 891 k-points): 16 s on 4 vCPUs (AMD EPYC).", "Together these used 8.0 vCPU-minutes."]}}